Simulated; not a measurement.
{"formula": "MnSnO4", "space_group": "Cmmm", "property": "lattice thermal conductivity", "of": {"temperature_K": 300}, "method": {"name": "the phonons' Boltzmann equation with three-phonon, four-phonon and isotope scattering but none by spins, and wave-like tunnelling between branches, on forces from r²SCAN+U", "program": "The DFT code, phono3py 4.13 and FourPhonon 1.3, with our own scripts for the force constants", "known_error": "In our test of r²SCAN near 300 K on 44 crystals that are bonded in three dimensions, it lay typically 13% above single crystals' measured values and 50% above polycrystals', and one in ten was off by a factor of 2. None of those was a metal or a magnet, or held hydrogen."}, "notes": ["The conductivity is a mean over directions, for the perfect lattice as it is at 0 K, whether or not that survives to this temperature.", "The force constants were fitted to the forces in 76 randomly displaced supercells, with Born charges found by perturbation theory with PBEsol+U, on the crystal as relaxed in that, with a U of 3.9 eV on Mn.", "The strongest bonds set the cubic forces' share, which says little of a loosely held atom.", "The carriers' medians are weighted by the heat that each mode carries, and that of the free path needn't be the product of the other two. These medians follow whichever modes still carry the heat, so more scattering can raise them.", "The carriers' speed along a direction is only its part that way, and the figures that name no direction are of the mean.", "Branches are counted from the lowest at each wavevector.", "The phonons' mesh has 2,142 wavevectors, and a listed mode's share of the heat is that of all its equivalent wavevectors together. The modes nearest Γ also stand for the longer waves that the mesh misses, so their shares, and those of the lowest frequencies, depend on the mesh.", "Tunnelling between branches is in the conductivity, and is left out of the shares of the heat and of the medians.", "The grains' walls are taken to scatter every phonon. The values by axis within one grain include tunnelling.", "The crystal is taken as perfectly ordered, and any mixing of its elements on one kind of site, as in a solid solution, would usually lower the conductivity, and greatly if their masses differ widely.", "An element's sites are numbered in the order in which the structure lists them.", "The heat capacity and the diffusivity too are the vibrations' alone.", "Wavevectors q are in the reciprocal axes of the conventional cell.", "The values leave out spin–orbit coupling.", "The remaining notes are on the crystal's structure and ground state.", "In our tests on oxides, the gap in r²SCAN with a U missed measured ones by 0.5 eV on average, and was about as often too wide as too narrow.", "r²SCAN+U can choose the wrong magnetic order, or give one to a crystal that really has none."], "structure": {"cell": {"a": 6.43, "b": 6.527, "c": 3.059}, "sites": [["Mn", "2a", 0, 0, 0], ["Sn", "2c", 0.5, 0, 0.5], ["O", "4g", 0.2937, 0, 0], ["O", "4j", 0, 0.1817, 0.5]], "relaxed_in": "r²SCAN+U (U = 1.7 eV on Mn)", "starting_structure": "a calculated one, made by putting other elements into a structure from the Materials Project or the Crystallography Open Database and relaxing it with the learned potential PET-OMat"}, "values": {"conductivity_W_per_m_K": 40, "conductivity_by_axis_W_per_m_K": {"a": 38, "b": 26, "c": 55}, "isotopically_pure_conductivity_W_per_m_K": 41, "conductivity_in_100_nm_grains_W_per_m_K": 22, "conductivity_by_axis_within_one_100_nm_grain_W_per_m_K": {"a": 20, "b": 14, "c": 31}, "frequency_below_which_heat_is_carried_in_100_nm_grains_cm-1": {"50%": 157, "90%": 328}, "percent_of_heat_by_the_lowest_three_branches_in_100_nm_grains": 57, "lattice_thermal_diffusivity_mm2_per_s": 14, "isochoric_heat_capacity_MJ_per_m3_K": 2.79, "heat_carriers": {"median_free_path_nm": 68, "median_speed_km_per_s": 4.1, "median_lifetime_ps": 16, "percent_of_heat_capacity_that_carries_half_the_heat": 2.1}, "heat_carriers_along_the_best_direction": {"median_speed_km_per_s": 3.6, "median_lifetime_ps": 11, "percent_of_heat_capacity_that_carries_half_the_heat": 1.8}, "heat_carriers_along_the_worst_direction": {"median_speed_km_per_s": 3.1, "median_lifetime_ps": 16, "percent_of_heat_capacity_that_carries_half_the_heat": 0.77}, "frequency_below_which_heat_is_carried_cm-1": {"50%": 112, "90%": 276}, "percent_of_heat_by_frequency_cm-1": {"0 to 50": 15, "50 to 100": 29, "100 to 150": 23, "150 to 200": 10, "200 to 250": 9, "250 to 300": 7, "300 to 350": 2, "over 350": 5}, "percent_of_heat_by_branch": {"1": 26, "2": 25, "3": 22, "4": 7, "5": 6, "6": 4, "7 to 18": 9}, "modes_that_carry_the_most_heat": [{"branch": 3, "at": "q = (0, 0, 1/17)", "equivalent_wavevectors": 2, "frequency_cm-1": 55, "speed_km_per_s": 8.5, "lifetime_ps": 110, "percent_of_heat": 2.3}, {"branch": 2, "at": "q = (1/9, 0, 0)", "equivalent_wavevectors": 2, "frequency_cm-1": 28, "speed_km_per_s": 4.8, "lifetime_ps": 340, "percent_of_heat": 1.9}, {"branch": 2, "at": "q = (0, 0, 1/17)", "equivalent_wavevectors": 2, "frequency_cm-1": 31, "speed_km_per_s": 4.7, "lifetime_ps": 300, "percent_of_heat": 1.8}, {"branch": 1, "at": "q = (1/9, 1/7, 1/17)", "equivalent_wavevectors": 8, "frequency_cm-1": 45, "speed_km_per_s": 4.0, "lifetime_ps": 100, "percent_of_heat": 1.5}, {"branch": 3, "at": "q = (1/9, 0, 1/17)", "equivalent_wavevectors": 4, "frequency_cm-1": 74, "speed_km_per_s": 8.4, "lifetime_ps": 44, "percent_of_heat": 1.4}, {"branch": 2, "at": "q = (1/9, 0, 1/17)", "equivalent_wavevectors": 4, "frequency_cm-1": 43, "speed_km_per_s": 4.8, "lifetime_ps": 130, "percent_of_heat": 1.4}, {"branch": 2, "at": "q = (0, 1/7, 0)", "equivalent_wavevectors": 2, "frequency_cm-1": 29, "speed_km_per_s": 3.9, "lifetime_ps": 280, "percent_of_heat": 1.4}, {"branch": 3, "at": "q = (1/9, 1/7, 1/17)", "equivalent_wavevectors": 8, "frequency_cm-1": 84, "speed_km_per_s": 7.5, "lifetime_ps": 28, "percent_of_heat": 1.4}], "heat_capacity_weighted_anharmonic_linewidth_percent_of_frequency": 0.77, "cubic_forces_at_classical_thermal_displacements_percent_of_harmonic": 13, "four_phonon_percent_of_heat_carrying_phonons_scattering": 5, "tunnelling_percent_of_conductivity": 1}, "ground_state": {"method": "r²SCAN+U", "program": "dft", "energy_above_hull_meV_per_atom": 57, "magnetic_order": "antiferromagnetic"}, "notes_on_the_results": {"notes": ["The forces are those of the antiferromagnetic state that was calculated, at 0 K. Its spins then have less symmetry than the crystal, so the fit averages the force constants over their domains, and misses the harmonic forces by 1.0%. Heat that the spins carry is left out, and so is their scattering of phonons. That scattering would lower the lattice's part, above all where the spins are disordered. In our test at 300 K, MnF₂, MnO and MnTe, and NiO and Fe₂O₃ with a U, came out at 0.7 to 1.4 times their measured conductivities, but Cr₂O₃ at 3.4 times.", "The conductivity would be 5% higher without four-phonon scattering, and unchanged in the relaxation-time approximation.", "Our own correction for the longest sound waves, which phono3py's mesh samples poorly, gives 9% of the conductivity.", "By the fitted force constants, the lowest optical mode at Γ is 112 cm⁻¹, with 100% of its kinetic energy on O (55% on O1 and 45% on O2); and the lowest mode of the waves that double the cell, at q = (1, 0, 1/2), is 95 cm⁻¹, moving the atoms mostly along a, with 81% of its kinetic energy on Sn and 19% on O (10% on O2). A mode can be low because its atoms are heavy, so these shares needn't show which atom is held most loosely.", "A separate calculation of its harmonic spectrum, by frozen waves, found no imaginary mode at its own wavevectors.", "The remaining notes are on the crystal's structure and ground state.", "The crystal lies 57 meV per atom above another structure of this formula, one from our own calculations in space group Pbcn."]}, "run_times": {"this_property": ["Drawing of randomly displaced supercells: 2 s on 4 vCPUs (AMD EPYC).", "r²SCAN+U single point, 80 runs (spin-polarised): from 10 s (36 atoms, 16 k-points) to 47 s (60 atoms, 3×3×3 k-mesh) on 16 vCPUs, summing to 26 min.", "PBEsol+U single point, 3 runs (12 atoms, spin-polarised): from 7 s (72 k-points) to 15 s (288 k-points) on 4 vCPUs (AMD EPYC), summing to 36 s.", "PBEsol+U relaxation (12 atoms, 140 k-points, spin-polarised, 7 steps): 11 s on 16 vCPUs (AMD EPYC).", "PBEsol+U single point with band energies, 2 runs (12 atoms, 288 k-points, spin-polarised): 7 s (bands at 21 k-points) and 8 s (bands at 263 k-points) on 16 vCPUs (AMD EPYC).", "PBEsol+U single point with band energies (12 atoms, 288 k-points, bands at 10 k-points, spin-polarised): 13 s on 4 vCPUs (AMD EPYC).", "PBEsol+U DFPT permittivity and Born charges with their ground state (12 atoms, 180 k-points, further k-points of its own for the field's response, spin-polarised): 69 s on 16 vCPUs (AMD EPYC).", "phono3py and FourPhonon, phonon Boltzmann transport with three-phonon scattering and randomly sampled four-phonon processes, after a fit of force constants to given forces (6 atoms, 2,142 three-phonon q-points): 4.2 min on 16 vCPUs (Intel Xeon).", "Together these used 8.5 vCPU-hours."]}}